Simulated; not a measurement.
{"formula": "Ti3O", "space_group": "P312", "property": "lattice thermal conductivity", "of": {"temperature_K": 300}, "method": {"name": "the phonons' Boltzmann equation with three-phonon, four-phonon and isotope scattering but none by electrons, and wave-like tunnelling between branches, on forces from r²SCAN", "program": "The DFT code, phono3py 4.13 and FourPhonon 1.3, with our own scripts for the force constants", "known_error": "In our test on six metals, against the lattice's part in published calculations that have the electrons' scattering, three came within 15% and three were about 2 to 4 times too high, and four carbides and nitrides that we checked for their high values were 4 to 9 times too high."}, "notes": ["The conductivity is a mean over directions, for the perfect lattice as it is at 0 K, whether or not that survives to this temperature.", "The force constants were fitted to the forces in 58 randomly displaced supercells, without the long-range forces of Born charges, which need a gap.", "In r²SCAN the crystal has no gap, or one of under 0.1 eV. Heat that electrons carry, which is most of a good metal's, is left out, and so is their scattering of phonons. In our test, InAs, InSb and black phosphorus, whose calculated gaps are under 0.1 eV, came within 13% of their measured conductivities. Cu, TiC and θ-TaN came within 15% of the lattice's part in published calculations that have that scattering, but W was 4 times as high. Al was about 2 to 3.5 times as high as published even without it. TiN, HfN, TaC and NbC, which were checked for their high values, were 4 to 9 times as high as published lattice parts.", "The strongest bonds set the cubic forces' share, which says little of a loosely held atom.", "The carriers' medians are weighted by the heat that each mode carries, and that of the free path needn't be the product of the other two. These medians follow whichever modes still carry the heat, so more scattering can raise them.", "Branches are counted from the lowest at each wavevector.", "The phonons' mesh has 243 wavevectors, and a listed mode's share of the heat is that of all its equivalent wavevectors together. The modes nearest Γ also stand for the longer waves that the mesh misses, so their shares, and those of the lowest frequencies, depend on the mesh.", "Tunnelling between branches is in the conductivity, and is left out of the shares of the heat and of the medians.", "The grains' walls are taken to scatter every phonon.", "This cell is nearly made up of copies of a smaller one, whose branches it folds together, so tunnelling's share isn't settled. In our test, on structures that a learned potential relaxed and with its forces, practically pure MgO, Si and AlN in cells of 16 to 64 atoms got 11 to 25% less conductivity than in their own cells, and up to 22% of it counted as tunnelling, against under 1%.", "An element's sites are numbered in the order in which the structure lists them.", "The heat capacity and the diffusivity too are the vibrations' alone.", "The supercells' electrons are smeared by 0.2 eV, which weakens any anomaly that comes from the Fermi surface.", "Wavevectors q are in the reciprocal axes of the conventional cell.", "The remaining notes are on the crystal's structure and ground state.", "A real form can lie above another if it is made at high pressure or temperature. DFT can also misrank two forms, as r²SCAN puts rutile above anatase, and hcp Co above bcc."], "caution": "The crystal's structure or ground state is in some doubt; see the notes after the results.", "values": {"conductivity_W_per_m_K": 15, "conductivity_by_axis_W_per_m_K": {"a": 14, "b": 14, "c": 17}, "isotopically_pure_conductivity_W_per_m_K": 16, "conductivity_in_100_nm_grains_W_per_m_K": 9.5, "frequency_below_which_heat_is_carried_in_100_nm_grains_cm-1": {"50%": 124, "90%": 231}, "percent_of_heat_by_the_lowest_three_branches_in_100_nm_grains": 38, "lattice_thermal_diffusivity_mm2_per_s": 5.9, "isochoric_heat_capacity_MJ_per_m3_K": 2.58, "heat_carriers": {"median_free_path_nm": 50, "median_speed_km_per_s": 4.0, "median_lifetime_ps": 12, "percent_of_heat_capacity_that_carries_half_the_heat": 1.4}, "frequency_below_which_heat_is_carried_cm-1": {"50%": 105, "90%": 201}, "percent_of_heat_by_frequency_cm-1": {"0 to 50": 10, "50 to 75": 21, "75 to 100": 17, "100 to 125": 15, "125 to 150": 15, "150 to 175": 8, "175 to 200": 4, "200 to 225": 3, "225 to 250": 3, "over 250": 4}, "percent_of_heat_by_branch": {"1": 13, "2": 17, "3": 17, "4": 8, "5": 13, "6": 4, "7 to 72": 28}, "modes_that_carry_the_most_heat": [{"branch": 5, "at": "q = (1/9, 0, 1/3)", "equivalent_wavevectors": 12, "frequency_cm-1": 87, "speed_km_per_s": 7.0, "lifetime_ps": 18, "percent_of_heat": 5.9}, {"branch": 3, "at": "q = (0, 0, 1/3)", "equivalent_wavevectors": 2, "frequency_cm-1": 64, "speed_km_per_s": 8.1, "lifetime_ps": 59, "percent_of_heat": 5.4}, {"branch": 3, "at": "q = (1/9, 0, 0)", "equivalent_wavevectors": 6, "frequency_cm-1": 60, "speed_km_per_s": 6.9, "lifetime_ps": 26, "percent_of_heat": 4.7}, {"branch": 2, "at": "q = (1/9, 0, 1/3)", "equivalent_wavevectors": 12, "frequency_cm-1": 53, "speed_km_per_s": 4.5, "lifetime_ps": 30, "percent_of_heat": 4.2}, {"branch": 8, "at": "q = (1/9, 0, 1/3)", "equivalent_wavevectors": 12, "frequency_cm-1": 136, "speed_km_per_s": 6.8, "lifetime_ps": 17, "percent_of_heat": 3.5}, {"branch": 2, "at": "q = (1/9, 0, 0)", "equivalent_wavevectors": 6, "frequency_cm-1": 40, "speed_km_per_s": 4.7, "lifetime_ps": 38, "percent_of_heat": 3.2}, {"branch": 1, "at": "q = (1/9, 0, 1/3)", "equivalent_wavevectors": 12, "frequency_cm-1": 45, "speed_km_per_s": 4.5, "lifetime_ps": 23, "percent_of_heat": 3.2}, {"branch": 1, "at": "q = (1/9, 0, 0)", "equivalent_wavevectors": 6, "frequency_cm-1": 28, "speed_km_per_s": 3.6, "lifetime_ps": 31, "percent_of_heat": 1.5}], "heat_capacity_weighted_anharmonic_linewidth_percent_of_frequency": 0.47, "cubic_forces_at_classical_thermal_displacements_percent_of_harmonic": 14, "four_phonon_percent_of_heat_carrying_phonons_scattering": 2, "tunnelling_percent_of_conductivity": null}, "measured": ["Measured on Ti3O (phase not stated): thermal conductivity 2.92 W/(m K) (300 to 1100 K)."], "structure": {"cell": {"a": 5.131, "c": 14.221}, "sites": [["Ti", "6l", 0.0066, 0.3339, 0.9117], ["Ti", "6l", 0.3334, 0.0052, 0.5787], ["Ti", "6l", 0.3338, 0.0062, 0.2447], ["O", "1a", 0, 0, 0], ["O", "1c", "1/3", "2/3", 0], ["O", "2g", 0, 0, 0.3332], ["O", "2i", "2/3", "1/3", 0.3331]], "relaxed_in": "r²SCAN", "starting_structure": "a calculated one from the Materials Project"}, "ground_state": {"method": "r²SCAN", "program": "dft", "energy_above_hull_meV_per_atom": 10, "magnetic_order": "none"}, "notes_on_the_results": {"notes": ["The conductivity would be 2% higher without four-phonon scattering, and 1% lower in the relaxation-time approximation.", "Our own correction for the longest sound waves, which phono3py's mesh samples poorly, gives 12% of the conductivity.", "Tunnelling isn't calculated again for the mean values without four-phonon scattering, with one isotope of each element and in grains, but is held at 0.58 W/(m K).", "By the fitted force constants, the lowest optical mode at Γ is 96 cm⁻¹, moving the atoms mostly perpendicular to c, with 91% of its kinetic energy on Ti (57% on Ti3 and 28% on Ti2); and the lowest mode of the waves that double the cell, at A, is 50 cm⁻¹, moving the atoms mostly perpendicular to c, with 90% of its kinetic energy on Ti (55% on Ti1 and 27% on Ti3).", "A separate calculation of its harmonic spectrum, by frozen waves, found no imaginary mode at its own wavevectors.", "The remaining notes are on the crystal's structure and ground state.", "The crystal lies 10 meV per atom above another structure of this formula, one from our own calculations in space group Cmmm."]}, "run_times": {"this_property": ["Drawing of randomly displaced supercells: 3 s on 4 vCPUs (Intel Xeon).", "r²SCAN single point, 62 runs: from 44 s (72 atoms, 18 k-points) to 5.5 min (120 atoms, 36 k-points) on 16 vCPUs (AMD EPYC), summing to 1.9 h.", "phono3py and FourPhonon, phonon Boltzmann transport with three-phonon scattering and randomly sampled four-phonon processes, after a fit of force constants to given forces (24 atoms, 243 three-phonon q-points): 4.3 min on 16 vCPUs (Intel Xeon).", "Together these used 32 vCPU-hours."]}}